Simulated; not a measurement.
{"formula": "Sb3O7", "space_group": "Imma", "property": "optical response and colour of a metal", "method": {"name": "r²SCAN", "program": "dft", "known_error": "In our tests on 21 metals, its reflectance near 633 nm missed the measured one by 4 percentage points in the median, but by 19 to 28 in copper, TiN and AuAl₂, and in an earlier test by 38 in VN."}, "notes": ["The spectrum is that of independent particles, without local fields or spin–orbit coupling. The free electrons' damping isn't calculated, but taken as 0.1 eV. The transitions between bands are smeared by 0.1 eV, and their lifetimes, which would smooth peaks and dips, are left out.", "A reflectance is a flat surface's at normal incidence, and the colour is that of its mirror reflection in daylight. They and ε are means over polarisations. The film is free-standing and has that mean ε, and the sunlight is AM1.5G. The sphere is far smaller than the wavelength, and a value for a range is a mean over photon energy. The dip is the lowest clear local minimum from 390 to 750 nm, and its place is only rough.", "The lowest plasmon is taken as the first energy at which ε₁ rises through zero with an ε₂ under 2, or under 5 if that zero is sharp. The strongest peak of energy loss can lie far higher."], "caution": "Some of these results are doubtful; see the notes after them.", "values": {"unscreened_plasma_energy_of_free_electrons_eV": 1.89, "least_unscreened_plasma_energy_over_polarisations_eV": 0.12, "polarisation_of_plasmon_and_onset": "along b", "lowest_plasmon_eV": 1.64, "interband_onset_eV": null, "width_of_clear_window_above_plasmon_eV": 0.98, "reflectance_percent": {"450 nm": 18, "550 nm": 12, "633 nm": 10, "650 nm": 10}, "permittivity_at_633_nm": {"ε1": 3.8, "ε2": 0.14}, "dip_in_reflectance": {"wavelength_nm": 690, "reflectance_percent": 9}, "interband_ε2": {"0.5 eV": 0.99, "0.75 eV": 0.23, "1 eV": 0.1, "1.25 eV": 0.07, "1.5 eV": 0.05, "2 eV": 0.1, "3 eV": 2.3, "5 eV": 1.8}, "colour_CIELAB": {"L*": 42, "a*": -1, "b*": -11, "C*": 11}, "sunlight_absorbed_by_an_opaque_piece_percent": 77, "daylight_through_a_10_nm_film_percent": 94, "width_of_hyperbolic_range_eV": 1.29, "absorption_of_a_small_sphere_in_water_um2_per_um3": {"400 to 700 nm": 3.8, "700 to 1350 nm": 12}, "mean_interband_ε2_from_800_to_2500_nm": 0.19}, "structure": {"cell": {"a": 7.179, "b": 7.251, "c": 10.469}, "sites": [["Sb", "4a", 0, 0, 0], ["Sb", "4b", 0, 0, 0.5], ["Sb", "4c", 0.25, 0.25, 0.25], ["O", "4e", 0, 0.25, 0.187], ["O", "4e", 0, 0.25, 0.5645], ["O", "4e", 0, 0.25, 0.9275], ["O", "16j", 0.2164, 0.0567, 0.3826]], "relaxed_in": "r²SCAN", "starting_structure": "a calculated one from the Materials Project"}, "ground_state": {"method": "r²SCAN", "program": "dft", "energy_above_hull_meV_per_atom": 126, "magnetic_order": "none"}, "notes_on_the_results": {"notes": ["The free electrons' plasma energy is 1.89 eV (0.7 along a, 3.2 along b and 0.1 along c). The plasmon is given for light polarised along b, where the crystal conducts best. With the transitions between bands, the lowest plasmon lies at 1.64 eV, where that polarisation's ε₁ rises through zero and ε₂, with the free electrons' part, is 0.27. By axis, the lowest plasmons are: 0.29 eV along a, 1.64 eV along b and none under 8 eV along c.", "Up to 8 eV, the mean ε₂ of the transitions between bands has local peaks of 2.5 at 2.9 eV, 2.9 at 4.4 eV and 4.0 at 7.2 eV. For light polarised along b, the ε₂ of the transitions between bands is already over 1 at 0.3 eV, the lowest energy that is looked at, so no onset is given. But it falls under 1 higher up. Counting only energies below 5 eV, it stays there longest from 0.63 eV, and that stretch ends at 2.62 eV. It stays under 1 from the plasmon up to 2.62 eV, which is a clear window of 0.98 eV.", "At 633 nm, by axis, ε is 5.3 + 0.04i along a, 1.7 + 0.25i along b and 4.5 + 0.12i along c. Depending on the polarisation, it reflects 16% along a, 2% along b and 13% along c, a contrast of 14 points.", "Between 0.5 and 5 eV, a small sphere of it in water absorbs with its most prominent peak at 1.27 eV, where its cross-section for each volume is 79 μm² per μm³ and ε is −3.4 + 0.56i for the polarisation that absorbs most. The sphere's plasmon needs ε₁ near −3.5 and a small ε₂.", "From 0.3 eV, the lowest energy that is looked at, to 1.59 eV the crystal is hyperbolic: ε₁ is negative for one polarisation and positive for another, and in both larger in size than ε₂. The loss matters least at 1.00 eV, where ε is 4.4 + 0.06i along a, −8.5 + 1.2i along b and 4.2 + 0.15i along c. Its upper end is set by the negative ε₁, and just beyond it ε is −0.27 + 0.29i along b.", "Its free electrons move almost only along one direction. Such a metal often opens a gap by a Peierls distortion, which needs a larger cell or less symmetry than the relaxation allows.", "The remaining notes are on the crystal's structure and ground state.", "Learned potentials relaxed some other structures of this formula and put them higher, and DFT didn't calculate them, so one may still be lower.", "The ground state's bands, in r²SCAN, touch or overlap only slightly, and that functional can close a real gap."]}, "run_times": {"this_property": ["r²SCAN single point with independent-particle optics (20 atoms, 5×5×5 k-mesh, 172 bands, k·p interpolation between the k-points): 2.3 min on 4 vCPUs (AMD EPYC)."]}}